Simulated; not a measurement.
{"formula": "Ti3CoC", "space_group": "Cmcm", "property": "plasma frequency and Fermi velocity", "method": {"name": "r²SCAN", "program": "The DFT code and BoltzTraP2 26.3.1", "known_error": "In our tests on 28 metals, its plasma frequencies missed the measured ones by 13% in the median and were mostly too high, most of all in the magnets Fe and FeSn, at 1.7 and 2.6 times the measured."}, "notes": ["BoltzTraP2 interpolated the bands from 930 irreducible k-points. The sums over the Fermi surface are at 300 K, without spin–orbit coupling. The plasma frequency is Drude's, unscreened. All electrons are taken to have one mean free path λ, which isn't calculated. Correlations that make electrons heavier are left out.", "These are the figures of the magnetic order that is given, and can change much with that order.", "The remaining notes are on the crystal's structure and ground state.", "r²SCAN puts the magnetic metals Cr, Fe and Co too low in energy beside many of their compounds, so one that has been made can seem unstable, most of all where that element is among its competing phases.", "r²SCAN can give a metal moments that are too large, or that the real one lacks, and can choose the wrong order."], "structure": {"cell": {"a": 3.047, "b": 10.456, "c": 8.21}, "sites": [["Ti", "4c", 0, 0.0641, 0.25], ["Ti", "8f", 0, 0.3684, 0.061], ["Co", "4c", 0, 0.749, 0.25], ["C", "4a", 0, 0, 0]], "relaxed_in": "r²SCAN", "starting_structure": "a calculated one from the Alexandria database"}, "values": {"plasma_frequency_eV": 1.99, "rms_fermi_velocity_1e5_m_per_s": 1.84, "resistivity_times_mean_free_path_1e-16_ohm_m2": 24.6, "lowest_plasma_frequency_eV": 1.47, "highest_plasma_frequency_eV": 2.72, "resistivity_times_mean_free_path_along_best_axis_1e-16_ohm_m2": 13.7, "resistivity_times_mean_free_path_along_worst_axis_1e-16_ohm_m2": 42.0}, "ground_state": {"method": "r²SCAN", "program": "dft", "energy_above_hull_meV_per_atom": 86, "magnetic_order": "antiferromagnetic"}, "notes_on_the_results": {"notes": ["The plasma frequency is 2.72 eV along a, 1.54 along b and 1.47 along c, with a root mean square of 1.99. On their own k-mesh, these sums have 0.59 states per eV and atom at the Fermi level.", "The resistivity times λ is 13.7 × 10⁻¹⁶ Ω m² along a, 39.9 along c and 42.0 along b, with a harmonic mean of 24.6."]}, "run_times": {"this_property": ["r²SCAN single point with band energies, 9 runs (20 atoms, 324 k-points, spin-polarised): from 32 s (bands at 60 k-points) to 1.8 min (bands at 310 k-points) on 16 vCPUs (AMD EPYC), summing to 13 min.", "BoltzTraP2, band interpolation and Boltzmann transport, 4 runs (20 atoms, 24 bands): from 6 s (60 irreducible k-points) to 15 s (930 irreducible k-points) on 4 vCPUs (AMD EPYC), summing to 37 s.", "Together these used 3.6 vCPU-hours."]}}